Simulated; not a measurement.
{"formula": "Cs2HgSn3Se8", "space_group": "P2_12_12_1", "property": "relaxed structure and ground state", "method": {"name": "BLYP", "program": "dft", "in_general": "The crystal is relaxed with density functional theory in a plane-wave PAW code, using BLYP, a GGA functional, with spin. DFT starts from a learned potential's guess (PET-MAD or PET-OMat) where that lies near the starting structure, and from the starting structure too where the guess goes far. A few collinear magnetic orders are tried wherever a moment survives, and the relaxation keeps the starting symmetry unless such an order lowers it. All this is at 0 K, for perfectly ordered crystals, without zero-point energy, spin–orbit coupling, a Hubbard U or long-range dispersion forces."}, "values": {"volume_Å3_per_atom": 44.19, "density_g_per_cm3": 3.9, "formation_energy_eV_per_atom": -0.597, "band_gap_eV": 1.17, "least_direct_gap_eV": 1.19, "magnetic_order": "none"}, "structure": {"cell": {"a": 8.432, "b": 14.783, "c": 19.853}, "sites": [["Cs", "4a", 0.1976, 0.2271, 0.1701], ["Cs", "4a", 0.2599, 0.1294, 0.5509], ["Hg", "4a", 0.0207, 1.0188, 0.3456], ["Sn", "4a", 0.0238, 0.4642, 0.6513], ["Sn", "4a", 0.2212, 0.4484, 0.9869], ["Sn", "4a", 0.2387, 0.4625, 0.3228], ["Se", "4a", -0.0069, 0.0777, 0.953], ["Se", "4a", -0.0116, 0.0821, 0.7476], ["Se", "4a", 0.0264, 0.9147, 0.2264], ["Se", "4a", 0.0267, 0.8961, 0.4519], ["Se", "4a", 0.2318, 0.6378, 0.1555], ["Se", "4a", 0.2144, 0.6167, 0.941], ["Se", "4a", 0.2248, 0.8637, 0.852], ["Se", "4a", 0.2531, 0.6301, 0.368]], "relaxed_in": "BLYP", "starting_structure": "a measured one from the Crystallography Open Database", "before_relaxation": {"space_group": "P2_12_12_1", "cell": {"a": 7.92, "b": 12.666, "c": 18.538}, "sites": [["Cs", "4a", 0.2402, 0.1832, 0.1584], ["Cs", "4a", 0.2488, 0.1242, 0.5498], ["Hg", "4a", 0.0189, 0.9973, 0.3472], ["Sn", "4a", 0.01, 0.4798, 0.6531], ["Sn", "4a", 0.2326, 0.4255, 0.9847], ["Sn", "4a", 0.2382, 0.4464, 0.3223], ["Se", "4a", 0.0059, 0.1164, 0.9496], ["Se", "4a", 0.0127, 0.1059, 0.7381], ["Se", "4a", 0.027, 0.8781, 0.2291], ["Se", "4a", 0.0354, 0.8682, 0.4592], ["Se", "4a", 0.2345, 0.6315, 0.1593], ["Se", "4a", 0.2362, 0.6218, 0.9526], ["Se", "4a", 0.2376, 0.8602, 0.8518], ["Se", "4a", 0.2431, 0.6429, 0.3557]]}}, "measured": ["The calculation began from the structure of COD 4001815 (Morris et al., Chemistry of Materials, 2013, doi:10.1021/cm401817r)."], "notes_on_the_results": {"notes": ["Relaxed Cs₂HgSn₃Se₈: space group P2_12_12_1, 56 atoms in the primitive cell, 44.19 Å³ per atom, 3.90 g/cm³", "Neighbours: Cs1 has 6 Se at 3.91 to 4.53 Å [2 more Se at 4.91 to 4.97 Å]. Cs2 has 9 Se at 3.95 to 4.58 Å. Hg has 4 Se (2 at 2.76, 1 at 2.78 and 1 at 2.82 Å) [HgSe₄ tetrahedron, angles 101 to 116°]. Sn1, Sn2 and Sn3 have 4 Se at 2.54 to 2.67 Å [SnSe₄ tetrahedron, angles 96 to 117°]. Se1 has 2 Sn at 2.61 and 2.67 Å (102° apart) and 2 Cs at 4.18 and 4.53 Å. Se2 has 2 Sn at 2.61 and 2.66 Å (102° apart) and 2 Cs at 4.08 and 4.58 Å. Se3 and Se4 have 1 Sn at 2.54 Å, 1 Hg at 2.78 to 2.82 Å (Sn–Se–Hg 99°) and 2 Cs at 3.93 to 4.43 Å. Se5 has 1 Sn at 2.55 Å, 1 Hg at 2.76 Å (Sn–Se–Hg 104°) and 1 Cs at 4.02 Å. Se6 has 2 Sn at 2.65 Å (83° apart) and 3 Cs (1 at 4.01, 1 at 4.35 and 1 at 4.44 Å). Se7 has 1 Sn at 2.57 Å, 1 Hg at 2.76 Å (Sn–Se–Hg 106°) and 2 Cs at 3.91 and 3.95 Å. Se8 has 2 Sn at 2.64 Å (84° apart) and 1 Cs at 4.13 Å. The shortest Sn–Sn distance is 3.53 Å.", "DFT ends in this structure from a learned potential's guess, which lay near the starting structure.", "Formation energy: −0.597 eV per atom, from bcc Cs (space group Im-3m), solid Hg (space group R-3m), grey Sn (space group Fd-3m) and trigonal Se (space group P3_121).", "Magnetism: no moments survive from a start with parallel spins.", "Band gap (BLYP): 1.17 eV, indirect, from the zone-boundary point k = (0.5, 0.5, 0) to Γ. The least direct gap is 1.19 eV, at Γ. Here k is in the reciprocal axes of the conventional cell."]}, "run_times": {"this_calculation": ["The learned potential PET-MAD, first guess at the structure, which DFT may not use (56 atoms): 12 s on 4 vCPUs (AMD EPYC).", "BLYP single point (56 atoms, 6 k-points, spin-polarised): 71 s on 16 vCPUs (AMD EPYC).", "BLYP relaxation, 3 runs (56 atoms): from 70 s (4 k-points, 8 steps) to 2.3 min (6 k-points, 15 steps) on 16 vCPUs (AMD EPYC), summing to 4.8 min.", "BLYP single point with band energies, 2 runs (56 atoms, 4 k-points): 2.4 min (bands at 33 k-points) and 4.1 min (bands at 69 k-points) on 16 vCPUs (AMD EPYC).", "Together these used 3.4 vCPU-hours."]}}